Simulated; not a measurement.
{"formula": "CsInPu2Cl8", "space_group": "P2/m", "property": "refractive index and optical absorption", "method": {"name": "r²SCAN+rVV10 by independent particles, moved to HSE06's gap, without excitons, local fields, phonons or spin–orbit coupling", "program": "dft", "known_error": "We have no test on magnets, and in our tests on 54 other crystals with direct gaps over 1.2 eV, it missed the refractive index measured below the gap by 3% on average."}, "notes": ["Spin–orbit coupling, which is left out, splits a partly filled f shell, and may change the gap and this spectrum markedly.", "The onsets share the error of HSE06's gap. We have no test on such magnets, and in our tests on four magnetic dioxides of actinides HSE06 missed the measured gap by 0.3 eV on average.", "The remaining notes are on the crystal's structure and ground state.", "A partly filled 5f shell has several states in r²SCAN, and a calculation can end in one that is up to 0.1 eV per atom above the lowest, with another gap and another ranking of the magnetic orders.", "r²SCAN puts the filled 5f levels of plutonium too high and the empty ones too low, so the real gap may be much wider than r²SCAN's, as it was by 1.5 to 2 eV in our tests of three dioxides.", "With spin–orbit coupling a gap in r²SCAN+rVV10 is usually too narrow, so it needn't be nearer the real one than the gap without.", "r²SCAN+rVV10 can choose the wrong magnetic order, or give one to a crystal that really has none."], "caution": "Some of these results are doubtful; see the notes after them.", "structure": {"cell": {"a": 5.95, "b": 8.571, "c": 7.96, "beta": 88.34}, "sites": [["Cs", "1a", 0, 0, 0], ["In", "1b", 0, 0.5, 0], ["Pu", "2l", 0.5, 0.2542, 0.5], ["Cl", "2m", 0.2491, 0, 0.6115], ["Cl", "2n", 0.2425, 0.5, 0.6236], ["Cl", "4o", 0.291, 0.2675, 0.2094]], "relaxed_in": "r²SCAN+rVV10", "starting_structure": "a calculated one from the Alexandria database"}, "values": {"refractive_index_at_long_wavelengths": 1.72, "electronic_permittivity": 2.96, "refractive_index_at_589_nm": 1.75, "refractive_index_at_589_nm_by_polarisation": {"at 29° from a": 1.68, "along b": 1.76, "at 27° from c": 1.8}, "birefringence_at_long_wavelengths": 0.108, "birefringence_at_589_nm": 0.119, "abbe_number": 36, "onset_of_direct_absorption_at_1_per_μm_eV": 3.89, "onset_above_band_gap_eV": 0.47, "onset_of_direct_absorption_at_10_per_μm_eV": 4.97, "direct_absorption_at_589_nm_per_μm": 0, "efficiency_of_an_ideal_solar_cell_0.5_μm_thick_by_direct_absorption_percent": 0.2}, "ground_state": {"method": "r²SCAN+rVV10", "program": "dft", "energy_above_hull_meV_per_atom": 108, "magnetic_order": "antiferromagnetic"}, "notes_on_the_results": {"notes": ["Every transition is moved up by 2.34 eV, which makes the least direct gap 3.44 eV, as in HSE06. The band gap in HSE06 is 3.41 eV, and without phonons nothing is absorbed between the two.", "The transition across r²SCAN+rVV10's least direct gap, at Γ, is forbidden or nearly so: its Kane energy 2|p|²/m is under 0.01 eV. No transition at that point up to 3.0 eV higher has a mean Kane energy of 1 eV.", "Direct absorption that is under 1 per μm, but can still matter in a thick piece, begins at the least direct gap of 3.44 eV.", "Some polarisation reaches 1 per μm at 3.86 eV, but from 3.96 to 4.53 eV none does, and only at 4.65 eV do they all. The first polarisation lies at 30° from c and the last perpendicular to the bc plane, 61° apart. In between, the strongest absorption falls back to 0.00 per μm, at 4.32 eV.", "Up to 10 eV, the mean ε₂, smoothed by 0.1 eV, has peaks of 0.56 at 5.0 eV, 2.4 at 6.5 eV and 3.6 at 8.8 eV.", "The shift exceeds the gap that it corrects, so the strength of the absorption near the edge is uncertain. Where that absorption is strong, the index is uncertain too, even at long wavelengths. In a magnet one shift for all transitions is crude, and those within an ion's own shell, which colour many such crystals, are missing. With Pu, spin–orbit coupling could lower the edge by anything from almost nothing to about 1.2 eV, and no value from this spectrum is corrected for that. If p, d or f levels of Pu form a band edge, spin–orbit coupling mixes them, which can brighten a weak or forbidden transition, though not one that parity forbids, and can shrink the spread between polarisations. r²SCAN+rVV10 misplaces the f levels of Pu, so the transitions from or to them are unreliable.", "A weaker band lies below the main absorption, and the onset at 1 per μm may be either's.", "The remaining notes are on the crystal's structure and ground state.", "The crystal's relaxation moved far from the starting structure.", "The ground state's moments on plutonium are the spins alone, without the orbital moments that spin–orbit coupling brings. The real moments on plutonium, and their order, may be quite different, or they may vanish."]}, "run_times": {"this_property": ["HSE06 single point with band energies, 2 runs (12 atoms, 24 k-points, bands at 5 k-points, spin-polarised): 5.9 to 7.6 min each on 16 vCPUs (Intel Xeon).", "PBEsol+U single point, 2 runs (12 atoms, 8 k-points, spin-polarised): 17 to 27 s each on 4 vCPUs (Intel Xeon).", "PBEsol+U search for the lowest filling of the orbitals (12 atoms, 8 k-points, spin-polarised, light settings): 55 s on 4 vCPUs (Intel Xeon).", "r²SCAN+rVV10 single point with independent-particle optics, 2 runs (12 atoms, 112 k-points, spin-polarised): 2.6 min (1 k-point for the optics, 45 empty bands) and 9.1 min (94 empty bands, k·p interpolation between the k-points) on 16 vCPUs (Intel Xeon).", "Together these used 6.8 vCPU-hours."]}}